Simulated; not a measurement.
{"material": "A free film of monoclinic (P2₁/c) HfO2 with (-101) faces, 8 layers of cations thick, in a 2×1 cell, at its crystal's own lattice, bare", "series": ["A free film of monoclinic (P2₁/c) HfO2 with (-101) faces, 8 layers of cations thick, at its crystal's own lattice, bare. What changes is the cell, in which a larger one allows more reconstructions.", "A free film of a compound in the phase monoclinic (P2₁/c) with (-101) faces, 8 layers of cations thick, in a 2×1 cell, at its crystal's own lattice, bare. What changes is the compound."], "method": "Plane-wave PAW DFT in VASP 6.6.1, with static nuclei and a 600 eV cutoff, on a neutral periodic film of Hf32O64 with 14 Å of vacuum and a dipole correction. It was cut from the crystal's r²SCAN+rVV10 structure (indexed on a cell of 5.087, 5.183 and 5.249 Å at 90.0°, 99.3° and 90.0°), with a face of 10.366 × 6.693 Å at 90.0°. Energies are on a 1×1 k-mesh that is shifted off Γ. Levels are on a 1×2 one with Γ, which can miss a band's edge, and so are HSE06's energies, as differences from r²SCAN+rVV10's. One-shot HSE06 is HSE06's energy and levels on r²SCAN+rVV10's orbitals, without self-consistency. There is no vibrational energy, substrate or electrode. The learned potential PET-MAD, with an electrostatic term of ours, relaxed 852 arrangements of a face on 3 cuts of the crystal, with the inside held, and then 36 whole films. It also relaxed 6 starts made from the forms that like films take at another thickness or strain, in a smaller cell or in a like compound. With steps from PET-MAD, r²SCAN+rVV10 relaxed 2 structures, and this is the lowest that keeps the phase. The others ended +0.28 eV from it. No larger cell was searched, and no other phase unless this film or a like one fell into it. Every atom was free, with no symmetry. The other functionals' values are single points on that structure and on its crystal's. By our own marks, a film keeps its phase if at most a twentieth of its middle layers' bonds break, as few are new, and as vectors they lie within 0.42 Å of the crystal's on average. A bond that moves by over 1.2 Å counts as broken.", "known_errors": ["r²SCAN+rVV10's bare surface energies, as means over Wulff shapes, against 17 measured on oxides, nearly all by calorimetry on powders: 28% off on average (our mark is 25%), and 7 are too large in size; the changes between them are 79% off (mark 50%), and 37 of 49 go the right way. This missed our marks. The measurements disagree too: monoclinic ZrO2 has 3.45 J/m² by its heat of solution (Radha et al., 2009), and 1.93 by that of adsorbing water (Drazin and Castro, 2015).", "r²SCAN+rVV10's shifts of the outer atoms, against 18 from diffraction on TiO2, Al2O3, MgO and ZnO: 64% off on average (our mark is 40%), and 12 are too large in size; 16 of 18 have the right sign. This missed our marks.", "The crystals' ionisation energies in HSE06, one-shot or self-consistent, against 9 from photoemission on oxides and GaN: 7% off on average (our mark is 10%), and 3 are too large in size; the changes between them are 71% off (mark 50%), and 24 of 27 go the right way. This missed our marks.", "A search with twice the effort, from another seed, found a lower form, by over 0.02 J/m², in 0 of 40 bare films that keep their phase. The largest gain was 0.00 J/m², or 0% of their mean surface energy.", "The records give the forms so found, but a film with no such start may have missed as much.", "In PBEsol, Quantum ESPRESSO's energies for each area differ from VASP's by 1.1% on average, in 82 of our bare films.", "On average over the 348 of our bare HfO2 films that had both, one-shot HSE06 differs from self-consistent HSE06 by 0.3% in the energy for each area, +0.05 eV (+0.6%) in the ionisation energy and +0.13 eV (+2.5%) in the gap.", "Another code, our DFT code, with its own PAW files, puts the polar, antipolar and tetragonal crystals' r²SCAN+rVV10 energies over the monoclinic's within 2.1 meV per cation of VASP's, and within 3.5%."], "doubts": ["It was cut through a plane of cations, which left at least one face grooved or stepped, with its outer plane only partly filled. Its layers here are equal groups of cations in order of their heights as cut, and one may span two planes."], "thickness_at_the_crystal's_density_nm": 1.57, "r²SCAN+rVV10_phase": "Of the 152 bonds that its middle has as cut, it has broken 0, and it has made 0 new. As vectors they lie 0.07 Å from the crystal's. The coordination there is 6.8. So it keeps its phase.", "energies": {"about": "The film's energy over that of its crystal, for the area of its two faces, so it's their mean.", "surface_energy_J_per_m2": {"r²SCAN+rVV10": 1.817, "r²SCAN": 1.557, "PBEsol": 1.445, "LDA": 1.683, "one-shot HSE06": 1.403, "spread_as_percent_of_the_main_value": 23}, "the_compound's_usual_phase": "monoclinic (P2₁/c)", "the_film's_energy_over_that_phase's_crystal_meV_per_cation": {"r²SCAN+rVV10": 491.7, "r²SCAN": 421.4, "PBEsol": 391.0, "LDA": 455.4, "one-shot HSE06": 379.7}}, "r²SCAN+rVV10_stress": {"about": "The film's stress beyond its crystal's, as the mean of its two faces. It's positive where a face would shrink, and x is along the cell's first axis.", "surface_stress_N_per_m": {"xx": -0.1, "yy": 4.62, "xy": -0.14}}, "levels_eV": {"the_top's_vacuum_over_the_bottom's": {"r²SCAN+rVV10": 0.0, "r²SCAN": 0.0, "PBEsol": 0.0, "LDA": 0.0}, "about_the_edges": "Against the vacuum beside each face. The film's own edges are its last filled and first empty levels, wherever in the film they lie. The crystal's edges are those of the bulk, placed by the mean potential at the middle layers' cations, so they leave out surface states and confinement.", "the_film's_own_edges": {"r²SCAN+rVV10": {"top": {"ionisation_energy": 6.87, "electron_affinity": 2.36}, "bottom": {"ionisation_energy": 6.88, "electron_affinity": 2.37}, "gap": 4.51}, "one-shot HSE06": {"top": {"ionisation_energy": 7.62, "electron_affinity": 1.9}, "bottom": {"ionisation_energy": 7.62, "electron_affinity": 1.9}, "gap": 5.73}}, "the_crystal's_edges": {"r²SCAN+rVV10": {"top": {"ionisation_energy": 7.03, "electron_affinity": 2.47}, "bottom": {"ionisation_energy": 7.03, "electron_affinity": 2.47}, "gap": 4.55}, "one-shot HSE06": {"top": {"ionisation_energy": 7.76, "electron_affinity": 2.01}, "bottom": {"ionisation_energy": 7.76, "electron_affinity": 2.01}, "gap": 5.75}}}, "r²SCAN+rVV10_structure": {"about": "Coordinations are Hoppe's effective ones, with their weighted bond lengths. An anion's charge is Bader's, with its hydrogens'. A face's anions are those down to 1.2 Å under its outer layer of cations.", "space_group_within_0.05_A": "P-1", "its_cut_leaves_two_like_faces": true, "the_crystal": {"coordination": 6.8, "bond_A": 2.125, "bader_charge_e": 2.65, "anions": ["8 O on 3 cations at 2.08 Å, -1.30 e", "8 O on 4 cations at 2.19 Å, -1.35 e"]}, "layers_of_cations_from_the_top": {"coordination": [5.3, 6.4, 6.7, 6.8, 6.8, 6.7, 6.4, 5.3], "bond_A": [2.077, 2.115, 2.123, 2.127, 2.127, 2.123, 2.115, 2.078], "bader_charge_e": [2.6, 2.63, 2.65, 2.65, 2.65, 2.65, 2.63, 2.6]}, "each_face's_anions_and_any_foreign_ones_inside": {"top": ["2 O on 2 cations at 2.00 Å, -1.25 e", "6 O on 3 cations at 2.13 Å, -1.32 e", "2 O on 4 cations at 2.17 Å, -1.33 e"], "bottom": ["2 O on 2 cations at 2.00 Å, -1.25 e", "6 O on 3 cations at 2.13 Å, -1.32 e", "2 O on 4 cations at 2.17 Å, -1.33 e"]}, "cell_A": [[10.366, 0.0, 0.0], [0.0, 6.693, 0.0], [0.0, 0.0, 31.7]], "fractional_positions": {"O": "0.2628 0.5718 0.7787; 0.3771 0.1254 0.7486; 0.1332 0.0789 0.7456; 0.4411 0.7913 0.7195; 0.9377 0.8141 0.7169; 0.1919 0.6622 0.7047; 0.8929 0.3760 0.6908; 0.3771 0.3861 0.6899; 0.6146 0.3323 0.6838; 0.1295 0.3159 0.6821; 0.5981 0.8863 0.6649; 0.8308 0.0591 0.6538; 0.3368 0.0549 0.6537; 0.0733 0.9155 0.6515; 0.8704 0.6443 0.6295; 0.3747 0.6469 0.6290; 0.6305 0.5779 0.6196; 0.1305 0.5770 0.6183; 0.6636 0.1561 0.5985; 0.1753 0.1598 0.5936; 0.4209 0.3236 0.5919; 0.9177 0.3201 0.5918; 0.8783 0.9035 0.5667; 0.3798 0.9043 0.5665; 0.6212 0.8358 0.5578; 0.1197 0.8353 0.5575; 0.0780 0.4182 0.5328; 0.5805 0.4165 0.5326; 0.3294 0.5804 0.5295; 0.8289 0.5796 0.5291; 0.8714 0.1623 0.5044; 0.3703 0.1640 0.5043; 0.6297 0.0930 0.4958; 0.1286 0.0947 0.4956; 0.1711 0.6774 0.4710; 0.6706 0.6767 0.4705; 0.4194 0.8405 0.4674; 0.9219 0.8389 0.4672; 0.8803 0.4219 0.4426; 0.3788 0.4213 0.4422; 0.6201 0.3528 0.4335; 0.1217 0.3535 0.4334; 0.0823 0.9370 0.4083; 0.5791 0.9335 0.4083; 0.8248 0.0974 0.4064; 0.3364 0.1010 0.4016; 0.8695 0.6801 0.3817; 0.3695 0.6791 0.3805; 0.6253 0.6102 0.3711; 0.1296 0.6128 0.3706; 0.9264 0.3417 0.3485; 0.6631 0.2022 0.3464; 0.1691 0.1980 0.3463; 0.4017 0.3708 0.3352; 0.8704 0.9413 0.3180; 0.3854 0.9248 0.3163; 0.6229 0.8710 0.3102; 0.1072 0.8811 0.3092; 0.8083 0.5956 0.2952; 0.0623 0.4429 0.2831; 0.5591 0.4657 0.2807; 0.8667 0.1781 0.2544; 0.6228 0.1316 0.2515; 0.7367 0.6853 0.2213", "Hf": "0.2672 0.8316 0.7478; 0.2423 0.3453 0.7371; 0.9864 0.0844 0.6946; 0.4818 0.0961 0.6939; 0.0125 0.6181 0.6781; 0.5150 0.6026 0.6742; 0.7726 0.3460 0.6380; 0.2656 0.3542 0.6321; 0.7311 0.8701 0.6162; 0.2285 0.8677 0.6148; 0.9774 0.6083 0.5709; 0.4817 0.6093 0.5697; 0.5217 0.1289 0.5541; 0.0185 0.1297 0.5541; 0.2691 0.8717 0.5089; 0.7713 0.8692 0.5084; 0.2287 0.3878 0.4916; 0.7309 0.3852 0.4912; 0.9815 0.1274 0.4460; 0.4783 0.1282 0.4460; 0.5183 0.6478 0.4304; 0.0226 0.6488 0.4291; 0.7715 0.3894 0.3853; 0.2689 0.3870 0.3839; 0.7344 0.9030 0.3679; 0.2273 0.9112 0.3621; 0.4850 0.6545 0.3259; 0.9876 0.6390 0.3219; 0.5182 0.1609 0.3062; 0.0136 0.1726 0.3054; 0.7577 0.9115 0.2630; 0.7327 0.4255 0.2522"}}, "run_times": ["a crystal's r²SCAN+rVV10 relaxation in VASP, with steps from PET-MAD (12 atoms): 473 s on 16 vCPUs (AMD EPYC).", "a search of the faces with the learned potential PET-MAD, 7 runs (48 to 96 atoms): 101 to 526 s each on 16 vCPUs (AMD EPYC, Intel Xeon).", "a film's r²SCAN+rVV10 relaxation in VASP, with steps from PET-MAD, 3 runs (48 to 96 atoms): 478 to 1,529 s each on 16 vCPUs (AMD EPYC, Intel Xeon).", "relaxations with the learned potential PET-MAD, 6 runs (48 to 96 atoms): 35 to 94 s each on 8 vCPUs (AMD EPYC, Intel Xeon).", "a film's single points in VASP, in r²SCAN+rVV10, r²SCAN, PBEsol and the LDA, with Bader's charges by critic2 (96 atoms): 1,732 s on 16 vCPUs (Intel Xeon).", "a film's one-shot HSE06 single point in VASP, after one in r²SCAN+rVV10 (96 atoms): 1,137 s on 32 vCPUs (Intel Xeon).", "a crystal's single points in VASP, in r²SCAN+rVV10, r²SCAN, PBEsol and the LDA, with Bader's charges by critic2 (24 atoms): 227 s on 8 vCPUs (AMD EPYC).", "a crystal's one-shot HSE06 single point in VASP, after one in r²SCAN+rVV10 (24 atoms): 203 s on 16 vCPUs (AMD EPYC).", "a crystal's single points in VASP, in r²SCAN+rVV10, r²SCAN, PBEsol and the LDA, with Bader's charges by critic2 (12 atoms): 176 s on 16 vCPUs (AMD EPYC).", "a crystal's one-shot HSE06 single point in VASP, after one in r²SCAN+rVV10 (12 atoms): 135 s on 8 vCPUs (AMD EPYC)."]}